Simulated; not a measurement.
{"formula": "Ta3NbAu", "space_group": "P-1", "property": "Mössbauer parameters", "of": {"nucleus": "197Au"}, "method": {"name": "r²SCAN", "program": "dft", "known_error": "Those of linear gold(I) were 11 to 38% too small, and those of square-planar gold(III) up to 1.9 mm/s off, most of all where the measured one is near zero."}, "notes": ["Spin–orbit coupling is left out, which can move the gradients at and beside Ta and Au. In our tests it moved some heavy elements' by next to nothing, and Bi's in Bi₂Se₃ by over half.", "The line was fitted to shifts from −1.47 to +2.45 mm/s, so one outside that range may be further off."], "structure": {"cell": {"a": 5.414, "b": 5.59, "c": 7.193, "alpha": 67.27, "beta": 76.81, "gamma": 62.57}, "sites": [["Ta", "2i", 0.0404, 0.2488, 0.4055], ["Ta", "2i", 0.1439, 0.7431, 0.1983], ["Ta", "2i", 0.2426, 0.2555, 0.0134], ["Nb", "2i", 0.3499, 0.754, 0.8004], ["Au", "2i", 0.452, 0.2511, 0.614]], "relaxed_in": "r²SCAN", "starting_structure": "a calculated one from the Alexandria database"}, "values": {"sites": {"Au": {"isomer_shift_mm_per_s": null, "quadrupole_splitting_mm_per_s": -1.02, "Vzz_1e21_V_per_m2": -9.39, "asymmetry": 0.36, "Vzz_axis": "at 20° to its shortest bond (to Ta)"}}}, "ground_state": {"method": "r²SCAN", "program": "dft", "energy_above_hull_meV_per_atom": 88, "magnetic_order": "none"}, "notes_on_the_results": {"notes": ["The parameters are for atoms at rest. Velocities are for the γ ray of 77.3 keV. The splitting has the sign of eQVzz, for the ground level's tabulated quadrupole moment Q of +547 mb (Stone, IAEA, INDC(NDS)-0833, 2021).", "At Au the isomer shift comes out as +4.08 mm/s.", "By Löwdin's projections in the DFT code, Au's d orbitals hold 9.44 electrons, and dxy + dx²−y² − (dxz + dyz)/2 − dz² is +0.04, with z along the axis of Vzz. These counts move charge from anions to cations, so they compare only between sites with like neighbours, and to about 0.03 electron. A positive imbalance makes Vzz more positive, but uneven p orbitals, which aren't counted, often outweigh it.", "The isomer shift is against a source in Pt, from the density at the nucleus by a straight line that is fitted to the measured shifts of 12 sites. It misses those by nearly a fifth of their range, so the shift isn't given as a value."]}, "run_times": {"this_property": ["r²SCAN single point with electric field gradients (10 atoms, 2,310 k-points): 3.2 min on 16 vCPUs (Intel Xeon).", "r²SCAN single point with electric field gradients on a coarser k-mesh as a check (10 atoms, 1,056 k-points): 1.9 min on 16 vCPUs (Intel Xeon).", "r²SCAN single point (10 atoms, 567 k-points): 32 s on 16 vCPUs (AMD EPYC).", "Together these used 90 vCPU-minutes."]}}